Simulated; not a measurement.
{"series": "Al0.67Sc0.33N with 2 X on cation sites and 2 O on anion sites, in a cell of 48 formula units, stress-free", "what_changes": "the element X", "about": "These values are gathered from the members' own records, and the series may have further members that aren't given here. A pair of members is compared in the methods that have both. The methods disagree on it if two put it in opposite orders, each by more than any stated margin, and it's otherwise too close to tell if one is within that margin. Signs are counted likewise. A percentage is null where the mean size is within the margin. Agreement between methods doesn't show that they're right.", "quantities": [{"quantity": "the rock salt phase's energy over the wurtzite phase's, in meV per formula unit", "methods_and_checks": ["DFT, from structures that the learned potential PET-MAD proposed. Each semilocal functional has its own relaxations, and any other method is a single point on those of r²SCAN+rVV10. Rock salt's cations are always quasi-random. The nearest checks against measurements follow, for r²SCAN+rVV10. The dopant's share past which rock salt is lower than wurtzite, against where it first appears in films: 33% off on 4 values (mark 25%). This missed our marks. It's 49% against 35 to 40% in AlScN, 37% against 58% in ZnMgO, and 19% against 30% in AlCrN."], "members": [{"member": "Mg", "r²SCAN+rVV10": 92.3, "r²SCAN": 136.9, "PBEsol": 23.1, "LDA": -0.8, "HSE06": 103.5}, {"member": "Ca", "r²SCAN+rVV10": 131.0, "r²SCAN": 175.3, "PBEsol": 59.4, "LDA": 36.8, "HSE06": 144.2}, {"member": "Zn", "r²SCAN+rVV10": 119.2, "r²SCAN": 164.1, "PBEsol": 50.8, "LDA": 28.6, "HSE06": 131.4}, {"member": "Be", "r²SCAN+rVV10": 115.0, "r²SCAN": 159.0, "PBEsol": 42.5, "LDA": 19.2, "HSE06": 124.8}], "agreement": {"margin": 2.0, "all methods": {"on_each_member's_sign": {"agree": 3, "disagree": 0, "too_close_to_tell": 1}, "on_each_pair's_order": {"agree": 6, "disagree": 0}}, "r²SCAN against r²SCAN+rVV10": {"on_each_member's_sign": {"agree": 4, "disagree": 0}, "on_each_pair's_order": {"agree": 6, "disagree": 0}, "mean_difference": 44.5, "mean_absolute_difference_as_percent_of_the_mean_size": 38.9, "mean_absolute_difference_in_changes_between_members_as_percent_of_their_mean_size": 2.5}, "PBEsol against r²SCAN+rVV10": {"on_each_member's_sign": {"agree": 4, "disagree": 0}, "on_each_pair's_order": {"agree": 6, "disagree": 0}, "mean_difference": -70.4, "mean_absolute_difference_as_percent_of_the_mean_size": 61.6, "mean_absolute_difference_in_changes_between_members_as_percent_of_their_mean_size": 12.2}, "LDA against r²SCAN+rVV10": {"on_each_member's_sign": {"agree": 3, "disagree": 0, "too_close_to_tell": 1}, "on_each_pair's_order": {"agree": 6, "disagree": 0}, "mean_difference": -93.4, "mean_absolute_difference_as_percent_of_the_mean_size": 81.7, "mean_absolute_difference_in_changes_between_members_as_percent_of_their_mean_size": 13.9}, "HSE06 against r²SCAN+rVV10": {"on_each_member's_sign": {"agree": 4, "disagree": 0}, "on_each_pair's_order": {"agree": 6, "disagree": 0}, "mean_difference": 11.6, "mean_absolute_difference_as_percent_of_the_mean_size": 10.1, "mean_absolute_difference_in_changes_between_members_as_percent_of_their_mean_size": 9.3}}}, {"quantity": "the wurtzite phase's gap, in eV", "methods_and_checks": ["DFT, from structures that the learned potential PET-MAD proposed. Each semilocal functional has its own relaxations, and any other method is a single point on those of r²SCAN+rVV10. The gap counts a defect's level. The nearest checks against measurements follow. The HSE06 gap, against AlScN, AlBN, AlYN and ZnMgO films: 12% off on 13 values (mark 10%); the changes are 39% off; 7 of 8 go the right way. This missed our marks."], "members": [{"member": "Mg", "r²SCAN+rVV10": 3.57, "r²SCAN": 3.63, "PBEsol": 3.05, "LDA": 2.97, "HSE06": 4.44}, {"member": "Ca", "r²SCAN+rVV10": 3.17, "r²SCAN": 3.21, "PBEsol": 2.75, "LDA": 2.68, "HSE06": 4.09}, {"member": "Zn", "r²SCAN+rVV10": 3.38, "r²SCAN": 3.43, "PBEsol": 2.89, "LDA": 2.81, "HSE06": 4.27}, {"member": "Be", "r²SCAN+rVV10": 3.65, "r²SCAN": 3.69, "PBEsol": 3.14, "LDA": 3.08, "HSE06": 4.55}], "agreement": {"margin": 0.03, "all methods": {"on_each_member's_sign": {"agree": 4, "disagree": 0}, "on_each_pair's_order": {"agree": 6, "disagree": 0}}, "r²SCAN against r²SCAN+rVV10": {"on_each_member's_sign": {"agree": 4, "disagree": 0}, "on_each_pair's_order": {"agree": 6, "disagree": 0}, "mean_difference": 0.0475, "mean_absolute_difference_as_percent_of_the_mean_size": 1.4, "mean_absolute_difference_in_changes_between_members_as_percent_of_their_mean_size": 4.3}, "PBEsol against r²SCAN+rVV10": {"on_each_member's_sign": {"agree": 4, "disagree": 0}, "on_each_pair's_order": {"agree": 6, "disagree": 0}, "mean_difference": -0.485, "mean_absolute_difference_as_percent_of_the_mean_size": 14.1, "mean_absolute_difference_in_changes_between_members_as_percent_of_their_mean_size": 19.6}, "LDA against r²SCAN+rVV10": {"on_each_member's_sign": {"agree": 4, "disagree": 0}, "on_each_pair's_order": {"agree": 6, "disagree": 0}, "mean_difference": -0.557, "mean_absolute_difference_as_percent_of_the_mean_size": 16.2, "mean_absolute_difference_in_changes_between_members_as_percent_of_their_mean_size": 20.2}, "HSE06 against r²SCAN+rVV10": {"on_each_member's_sign": {"agree": 4, "disagree": 0}, "on_each_pair's_order": {"agree": 6, "disagree": 0}, "mean_difference": 0.895, "mean_absolute_difference_as_percent_of_the_mean_size": 26.0, "mean_absolute_difference_in_changes_between_members_as_percent_of_their_mean_size": 9.8}}}, {"quantity": "the barrier to uniform reversal by the layered hexagonal structure, in meV per formula unit", "methods_and_checks": ["DFT, from structures that the learned potential PET-MAD proposed. Each semilocal functional has its own relaxations, and any other method is a single point on those of r²SCAN+rVV10. A barrier is its top over the starting state, so it leaves out the larger climb from any lower structure on the way. Barriers have no measured values. The nearest checks against measurements follow, for r²SCAN+rVV10. The steepest slope of a uniform reversal's energy against its polarisation, in stress-free cells, against alloy films' coercive fields: 4.0 times as large on 9 values (mark 50%). This missed our marks. In clamped AlScN it's 6 times. Films switch by nuclei and moving walls. That slope's relative changes, against those of coercive fields: the changes are 39% off; 12 of 14 go the right way. This met our marks."], "members": [{"member": "Mg", "r²SCAN+rVV10": 69.9, "r²SCAN": 78.6, "PBEsol": 43.6, "LDA": 37.1, "HSE06": 69.2}, {"member": "Ca", "r²SCAN+rVV10": 91.2, "r²SCAN": 100.0, "PBEsol": 60.8, "LDA": 54.7, "HSE06": 90.6}, {"member": "Zn", "r²SCAN+rVV10": 87.6, "r²SCAN": 96.6, "PBEsol": 59.9, "LDA": 54.2, "HSE06": 86.5}, {"member": "Be", "r²SCAN+rVV10": 91.3, "r²SCAN": 101.1, "PBEsol": 59.8, "LDA": 52.2, "HSE06": 90.9}], "agreement": {"margin": 2.0, "all methods": {"on_each_member's_sign": {"agree": 4, "disagree": 0}, "on_each_pair's_order": {"agree": 3, "disagree": 0, "too_close_to_tell": 3}}, "r²SCAN against r²SCAN+rVV10": {"on_each_member's_sign": {"agree": 4, "disagree": 0}, "on_each_pair's_order": {"agree": 5, "disagree": 0, "too_close_to_tell": 1}, "mean_difference": 9.07, "mean_absolute_difference_as_percent_of_the_mean_size": 10.7, "mean_absolute_difference_in_changes_between_members_as_percent_of_their_mean_size": 5.2}, "PBEsol against r²SCAN+rVV10": {"on_each_member's_sign": {"agree": 4, "disagree": 0}, "on_each_pair's_order": {"agree": 3, "disagree": 0, "too_close_to_tell": 3}, "mean_difference": -29.0, "mean_absolute_difference_as_percent_of_the_mean_size": 34.1, "mean_absolute_difference_in_changes_between_members_as_percent_of_their_mean_size": 27.0}, "LDA against r²SCAN+rVV10": {"on_each_member's_sign": {"agree": 4, "disagree": 0}, "on_each_pair's_order": {"agree": 3, "disagree": 0, "too_close_to_tell": 3}, "mean_difference": -35.4, "mean_absolute_difference_as_percent_of_the_mean_size": 41.7, "mean_absolute_difference_in_changes_between_members_as_percent_of_their_mean_size": 32.4}, "HSE06 against r²SCAN+rVV10": {"on_each_member's_sign": {"agree": 4, "disagree": 0}, "on_each_pair's_order": {"agree": 5, "disagree": 0, "too_close_to_tell": 1}, "mean_difference": -0.7, "mean_absolute_difference_as_percent_of_the_mean_size": 0.8, "mean_absolute_difference_in_changes_between_members_as_percent_of_their_mean_size": 3.2}}}, {"quantity": "the barrier on the lowest free path found, in meV per formula unit", "methods_and_checks": ["DFT, from structures that the learned potential PET-MAD proposed. Each semilocal functional has its own relaxations, and any other method is a single point on those of r²SCAN+rVV10. A barrier is its top over the starting state, so it leaves out the larger climb from any lower structure on the way. On a free path the rows of atoms needn't reverse in step, so its barrier depends on the cell's size. The main method is r²SCAN+rVV10. The other methods have only the saddle that is highest in the main one. Barriers have no measured values. The nearest checks against measurements follow, for r²SCAN+rVV10. The steepest slope of a uniform reversal's energy against its polarisation, in stress-free cells, against alloy films' coercive fields: 4.0 times as large on 9 values (mark 50%). This missed our marks. In clamped AlScN it's 6 times. Films switch by nuclei and moving walls. That slope's relative changes, against those of coercive fields: the changes are 39% off; 12 of 14 go the right way. This met our marks."], "members": [{"member": "Mg", "r²SCAN+rVV10": 60.6, "r²SCAN": 69.1, "PBEsol": 31.4, "LDA": 24.0, "HSE06": 59.8}, {"member": "Ca", "note": "Its own record lists a doubt. In LDA no saddle was found near the free path's top, so it has no value there.", "r²SCAN+rVV10": 63.6, "r²SCAN": 63.3, "PBEsol": 55.0, "HSE06": 61.6}, {"member": "Zn", "r²SCAN+rVV10": 65.7, "r²SCAN": 62.9, "PBEsol": 62.9, "HSE06": 62.1}, {"member": "Be", "r²SCAN+rVV10": 57.5, "r²SCAN": 54.6, "PBEsol": 55.0, "LDA": 55.2, "HSE06": 53.1}]}, {"quantity": "the polarisation that reverses by the layered hexagonal structure, in μC/cm²", "methods_and_checks": ["DFT, from structures that the learned potential PET-MAD proposed. Each semilocal functional has its own relaxations, and any other method is a single point on those of r²SCAN+rVV10. The nearest checks against measurements follow, for r²SCAN+rVV10. The polarisation, against the remanent one of AlScN, AlBN, AlYN, AlGdN, GaScN and ZnMgO films: 7% off on 15 values (mark 10%); the changes are 37% off; 6 of 6 go the right way. This met our marks."], "members": [{"member": "Mg", "r²SCAN+rVV10": 104.1, "r²SCAN": 105.4, "PBEsol": 101.4, "LDA": 100.6}, {"member": "Ca", "r²SCAN+rVV10": 101.1, "r²SCAN": 102.4, "PBEsol": 98.4, "LDA": 97.9}, {"member": "Zn", "r²SCAN+rVV10": 105.2, "r²SCAN": 106.3, "PBEsol": 102.8, "LDA": 102.5}, {"member": "Be", "r²SCAN+rVV10": 108.8, "r²SCAN": 109.6, "PBEsol": 106.6, "LDA": 106.5}], "agreement": {"margin": 0.3, "all methods": {"on_each_member's_sign": {"agree": 4, "disagree": 0}, "on_each_pair's_order": {"agree": 6, "disagree": 0}}, "r²SCAN against r²SCAN+rVV10": {"on_each_member's_sign": {"agree": 4, "disagree": 0}, "on_each_pair's_order": {"agree": 6, "disagree": 0}, "mean_difference": 1.13, "mean_absolute_difference_as_percent_of_the_mean_size": 1.1, "mean_absolute_difference_in_changes_between_members_as_percent_of_their_mean_size": 7.0}, "PBEsol against r²SCAN+rVV10": {"on_each_member's_sign": {"agree": 4, "disagree": 0}, "on_each_pair's_order": {"agree": 6, "disagree": 0}, "mean_difference": -2.5, "mean_absolute_difference_as_percent_of_the_mean_size": 2.4, "mean_absolute_difference_in_changes_between_members_as_percent_of_their_mean_size": 7.4}, "LDA against r²SCAN+rVV10": {"on_each_member's_sign": {"agree": 4, "disagree": 0}, "on_each_pair's_order": {"agree": 6, "disagree": 0}, "mean_difference": -2.92, "mean_absolute_difference_as_percent_of_the_mean_size": 2.8, "mean_absolute_difference_in_changes_between_members_as_percent_of_their_mean_size": 16.9}}}]}